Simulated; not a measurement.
{"material": "amorphous La₀.₆Ba₀.₄O₁.₃ on 4H-SiC", "family": "amorphous insulators on GaN and silicon carbide", "design": {"channel": "4H-SiC", "host": "La", "guest": "Ba", "share": 0.4, "nitrogen": 0}, "what": "one periodic stack of amorphous La₀.₆Ba₀.₄O₁.₃ and 4H-SiC(0001), with two interfaces", "formula": "Ba15La22C120H24O60Si120", "method": "Quenched from the melt with the learned potential PET-MAD, and partly relaxed in r²SCAN with the channel's inner planes held. The barriers use this stack's line-up, HSE06 edges for the channel, and dielectric-dependent PBE0 edges for the vibrating glass. The channel is two mirrored halves, whose backs are capped with hydrogen and face each other across a gap.", "check_against_measurements": {"summary": "Barriers for holes were compared with 18 photoemission values from three groups, mostly of simple oxides on GaN. A change of insulator within one group's values was 0.63 eV off, against 1.03 eV for predicting no change, but among the metal oxides alone it was hardly better than predicting no change. Barriers for electrons failed the same check (1.6 eV off, no better than no change), and oxynitrides, the interface's own dipole and the other properties are unchecked.", "properties": {"barrier for holes": {"bar": "missed, with an error in a change of 0.63 eV, where 0.5 was allowed and predicting no change gives 1.03", "least_change_taken_as_resolved": "0.65 eV"}}, "failed": {"barrier for electrons": "an error in a change of 1.63 eV, against a bar of 0.50 and 1.60 for predicting no change"}}, "caveats": ["The hybrid's gaps of these glasses can miss those of real films by about 2 eV either way. Silica's is 9.9 eV against a measured 8.9 (Afanas'ev and Stesmans, 2000), and MgO's barriers on GaN are 2.3 eV for holes and 0.1 for electrons, against a measured 1.2 and 2.8 (Supardan and colleagues, 2019)."], "caution": "Some of these results are doubtful; see the notes after them.", "quench_ps": 13.8, "barriers_ev": {"electrons": -0.689, "holes": 2.062}, "r2scan_gap_at_one_k_point_ev": 1.846, "largest_force_left_ev_angstrom": 0.054, "structure_from_learned_potential": {"lattice_angstrom": [[9.228, 5.328, 0.0], [-9.228, 5.328, 0.0], [0.0, 0.0, 49.768]], "sites_fractional": [["Si", 0.0036, 0.5012, 0.5525], ["Si", 0.1652, 0.8339, 0.5526], ["Si", 0.9945, 0.9956, 0.5512], ["Si", 0.1706, 0.3278, 0.5511], ["Si", 0.3319, 0.6648, 0.5511], ["Si", 0.3374, 0.166, 0.5525], ["Si", 0.5016, 0.4995, 0.5395], ["Si", 0.6575, 0.8255, 0.5515], ["Si", 0.5003, 0.9983, 0.5525], ["Si", 0.6752, 0.3387, 0.5509], ["Si", 0.8311, 0.6662, 0.551], ["Si", 0.8342, 0.1679, 0.5529], ["C", 0.1669, 0.6676, 0.5389], ["C", 0.3344, 0.9999, 0.5392], ["C", 0.168, 0.1618, 0.5387], ["C", 0.3327, 0.4979, 0.5373], ["C", 0.497, 0.8319, 0.5382], ["C", 0.5024, 0.3316, 0.5382], ["C", 0.6675, 0.6673, 0.5364], ["C", 0.828, 0.9971, 0.5392], ["C", 0.6676, 0.1671, 0.5391], ["C", 0.8381, 0.5026, 0.5381], ["C", 0.9987, 0.832, 0.5384], ["C", 0.0036, 0.3328, 0.5394], ["Si", 0.1664, 0.6674, 0.5008], ["Si", 0.3329, 0.9994, 0.5009], ["Si", 0.1663, 0.1648, 0.5005], ["Si", 0.3317, 0.4999, 0.499], ["Si", 0.4993, 0.834, 0.5004], ["Si", 0.5002, 0.3312, 0.4992], ["Si", 0.6683, 0.6685, 0.4987], ["Si", 0.832, 1.0, 0.5008], ["Si", 0.6673, 0.1664, 0.5008], ["Si", 0.8353, 0.5006, 0.5004], ["Si", 0.0004, 0.8331, 0.5005], ["Si", 0.0, 0.3328, 0.5009], ["C", 0.1667, 0.5, 0.4875], ["C", 0.3333, 0.8333, 0.4875], ["C", 0.1667, 1.0, 0.4875], ["C", 0.3333, 0.3333, 0.4875], ["C", 0.5, 0.6667, 0.4875], ["C", 0.5, 0.1667, 0.4875], ["C", 0.6667, 0.5, 0.4875], ["C", 0.8333, 0.8333, 0.4875], ["C", 0.6667, 1.0, 0.4875], ["C", 0.8333, 0.3333, 0.4875], ["C", 0.0, 0.6667, 0.4875], ["C", 0.0, 0.1667, 0.4875], ["Si", 0.1667, 0.5, 0.4495], ["Si", 0.3333, 0.8333, 0.4495], ["Si", 0.1667, 1.0, 0.4495], ["Si", 0.3333, 0.3333, 0.4495], ["Si", 0.5, 0.6667, 0.4495], ["Si", 0.5, 0.1667, 0.4495], ["Si", 0.6667, 0.5, 0.4495], ["Si", 0.8333, 0.8333, 0.4495], ["Si", 0.6667, 1.0, 0.4495], ["Si", 0.8333, 0.3333, 0.4495], ["Si", 0.0, 0.6667, 0.4495], ["Si", 0.0, 0.1667, 0.4495], ["C", 0.1667, 0.6667, 0.4368], ["C", 0.3333, 0.0, 0.4368], ["C", 0.1667, 0.1667, 0.4368], ["C", 0.3333, 0.5, 0.4368], ["C", 0.5, 0.8333, 0.4368], ["C", 0.5, 0.3333, 0.4368], ["C", 0.6667, 0.6667, 0.4368], ["C", 0.8333, 0.0, 0.4368], ["C", 0.6667, 0.1667, 0.4368], ["C", 0.8333, 0.5, 0.4368], ["C", 0.0, 0.8333, 0.4368], ["C", 0.0, 0.3333, 0.4368], ["Si", 0.1667, 0.6667, 0.3989], ["Si", 0.3333, 0.0, 0.3989], ["Si", 0.1667, 0.1667, 0.3989], ["Si", 0.3333, 0.5, 0.3989], ["Si", 0.5, 0.8333, 0.3989], ["Si", 0.5, 0.3333, 0.3989], ["Si", 0.6667, 0.6667, 0.3989], ["Si", 0.8333, 0.0, 0.3989], ["Si", 0.6667, 0.1667, 0.3989], ["Si", 0.8333, 0.5, 0.3989], ["Si", 0.0, 0.8333, 0.3989], ["Si", 0.0, 0.3333, 0.3989], ["C", 1.0, 0.5, 0.3863], ["C", 0.1667, 0.8333, 0.3863], ["C", 0.0, 0.0, 0.3863], ["C", 0.1667, 0.3333, 0.3863], ["C", 0.3333, 0.6667, 0.3863], ["C", 0.3333, 0.1667, 0.3863], ["C", 0.5, 0.5, 0.3863], ["C", 0.6667, 0.8333, 0.3863], ["C", 0.5, 1.0, 0.3863], ["C", 0.6667, 0.3333, 0.3863], ["C", 0.8333, 0.6667, 0.3863], ["C", 0.8333, 0.1667, 0.3863], ["Si", 1.0, 0.5, 0.3483], ["Si", 0.1667, 0.8333, 0.3483], ["Si", 0.0, 0.0, 0.3483], ["Si", 0.1667, 0.3333, 0.3483], ["Si", 0.3333, 0.6667, 0.3483], ["Si", 0.3333, 0.1667, 0.3483], ["Si", 0.5, 0.5, 0.3483], ["Si", 0.6667, 0.8333, 0.3483], ["Si", 0.5, 1.0, 0.3483], ["Si", 0.6667, 0.3333, 0.3483], ["Si", 0.8333, 0.6667, 0.3483], ["Si", 0.8333, 0.1667, 0.3483], ["C", 0.1667, 0.6667, 0.3356], ["C", 0.3333, 0.0, 0.3356], ["C", 0.1667, 0.1667, 0.3356], ["C", 0.3333, 0.5, 0.3356], ["C", 0.5, 0.8333, 0.3356], ["C", 0.5, 0.3333, 0.3356], ["C", 0.6667, 0.6667, 0.3356], ["C", 0.8333, 0.0, 0.3356], ["C", 0.6667, 0.1667, 0.3356], ["C", 0.8333, 0.5, 0.3356], ["C", 0.0, 0.8333, 0.3356], ["C", 0.0, 0.3333, 0.3356], ["H", 0.1667, 0.6667, 0.3141], ["H", 0.3333, 0.0, 0.3141], ["H", 0.1667, 0.1667, 0.3141], ["H", 0.3333, 0.5, 0.3141], ["H", 0.5, 0.8333, 0.3141], ["H", 0.5, 0.3333, 0.3141], ["H", 0.6667, 0.6667, 0.3141], ["H", 0.8333, 0.0, 0.3141], ["H", 0.6667, 0.1667, 0.3141], ["H", 0.8333, 0.5, 0.3141], ["H", 0.0, 0.8333, 0.3141], ["H", 0.0, 0.3333, 0.3141], ["Si", 0.9972, 0.5028, 0.9986], ["Si", 0.1633, 0.8343, 0.9989], ["Si", 0.0026, 0.0005, 0.0001], ["Si", 0.1727, 0.3354, 0.999], ["Si", 0.3306, 0.6677, 0.999], ["Si", 0.3341, 0.1672, 0.0096], ["Si", 0.5037, 0.5014, 0.9984], ["Si", 0.6626, 0.8312, 0.9995], ["Si", 0.4981, 0.9977, 0.9995], ["Si", 0.6649, 0.3266, 0.9988], ["Si", 0.834, 0.6736, 0.9997], ["Si", 0.8349, 0.166, 0.9976], ["C", 0.1643, 0.6679, 0.0119], ["C", 0.3321, 0.9986, 0.0131], ["C", 0.1674, 0.1689, 0.0138], ["C", 0.3366, 0.5021, 0.0117], ["C", 0.4969, 0.8325, 0.0126], ["C", 0.5026, 0.3346, 0.0125], ["C", 0.6654, 0.6666, 0.0127], ["C", 0.8336, 1.0, 0.0116], ["C", 0.6674, 0.1639, 0.0119], ["C", 0.8291, 0.4993, 0.0114], ["C", 0.0011, 0.835, 0.0132], ["C", 0.0021, 0.3348, 0.0108], ["Si", 0.1657, 0.6665, 0.05], ["Si", 0.3329, 0.9983, 0.0515], ["Si", 0.1656, 0.1672, 0.0518], ["Si", 0.3341, 0.5012, 0.05], ["Si", 0.4997, 0.833, 0.0503], ["Si", 0.502, 0.3352, 0.0513], ["Si", 0.6663, 0.667, 0.0503], ["Si", 0.8328, 0.9998, 0.0499], ["Si", 0.6677, 0.1662, 0.0501], ["Si", 0.8329, 0.4998, 0.0499], ["Si", 0.9996, 0.8329, 0.0506], ["Si", 0.0002, 0.3339, 0.0496], ["C", 0.1667, 0.5, 0.0631], ["C", 0.3333, 0.8333, 0.0631], ["C", 0.1667, 1.0, 0.0631], ["C", 0.3333, 0.3333, 0.0631], ["C", 0.5, 0.6667, 0.0631], ["C", 0.5, 0.1667, 0.0631], ["C", 0.6667, 0.5, 0.0631], ["C", 0.8333, 0.8333, 0.0631], ["C", 0.6667, 1.0, 0.0631], ["C", 0.8333, 0.3333, 0.0631], ["C", 0.0, 0.6667, 0.0631], ["C", 0.0, 0.1667, 0.0631], ["Si", 0.1667, 0.5, 0.1012], ["Si", 0.3333, 0.8333, 0.1012], ["Si", 0.1667, 1.0, 0.1012], ["Si", 0.3333, 0.3333, 0.1012], ["Si", 0.5, 0.6667, 0.1012], ["Si", 0.5, 0.1667, 0.1012], ["Si", 0.6667, 0.5, 0.1012], ["Si", 0.8333, 0.8333, 0.1012], ["Si", 0.6667, 1.0, 0.1012], ["Si", 0.8333, 0.3333, 0.1012], ["Si", 0.0, 0.6667, 0.1012], ["Si", 0.0, 0.1667, 0.1012], ["C", 0.1667, 0.6667, 0.1139], ["C", 0.3333, 0.0, 0.1139], ["C", 0.1667, 0.1667, 0.1139], ["C", 0.3333, 0.5, 0.1139], ["C", 0.5, 0.8333, 0.1139], ["C", 0.5, 0.3333, 0.1139], ["C", 0.6667, 0.6667, 0.1139], ["C", 0.8333, 0.0, 0.1139], ["C", 0.6667, 0.1667, 0.1139], ["C", 0.8333, 0.5, 0.1139], ["C", 0.0, 0.8333, 0.1139], ["C", 0.0, 0.3333, 0.1139], ["Si", 0.1667, 0.6667, 0.1518], ["Si", 0.3333, 0.0, 0.1518], ["Si", 0.1667, 0.1667, 0.1518], ["Si", 0.3333, 0.5, 0.1518], ["Si", 0.5, 0.8333, 0.1518], ["Si", 0.5, 0.3333, 0.1518], ["Si", 0.6667, 0.6667, 0.1518], ["Si", 0.8333, 0.0, 0.1518], ["Si", 0.6667, 0.1667, 0.1518], ["Si", 0.8333, 0.5, 0.1518], ["Si", 0.0, 0.8333, 0.1518], ["Si", 0.0, 0.3333, 0.1518], ["C", 1.0, 0.5, 0.1643], ["C", 0.1667, 0.8333, 0.1643], ["C", 0.0, 0.0, 0.1643], ["C", 0.1667, 0.3333, 0.1643], ["C", 0.3333, 0.6667, 0.1643], ["C", 0.3333, 0.1667, 0.1643], ["C", 0.5, 0.5, 0.1643], ["C", 0.6667, 0.8333, 0.1643], ["C", 0.5, 1.0, 0.1643], ["C", 0.6667, 0.3333, 0.1643], ["C", 0.8333, 0.6667, 0.1643], ["C", 0.8333, 0.1667, 0.1643], ["Si", 1.0, 0.5, 0.2024], ["Si", 0.1667, 0.8333, 0.2024], ["Si", 0.0, 0.0, 0.2024], ["Si", 0.1667, 0.3333, 0.2024], ["Si", 0.3333, 0.6667, 0.2024], ["Si", 0.3333, 0.1667, 0.2024], ["Si", 0.5, 0.5, 0.2024], ["Si", 0.6667, 0.8333, 0.2024], ["Si", 0.5, 1.0, 0.2024], ["Si", 0.6667, 0.3333, 0.2024], ["Si", 0.8333, 0.6667, 0.2024], ["Si", 0.8333, 0.1667, 0.2024], ["C", 0.1667, 0.6667, 0.215], ["C", 0.3333, 0.0, 0.215], ["C", 0.1667, 0.1667, 0.215], ["C", 0.3333, 0.5, 0.215], ["C", 0.5, 0.8333, 0.215], ["C", 0.5, 0.3333, 0.215], ["C", 0.6667, 0.6667, 0.215], ["C", 0.8333, 0.0, 0.215], ["C", 0.6667, 0.1667, 0.215], ["C", 0.8333, 0.5, 0.215], ["C", 0.0, 0.8333, 0.215], ["C", 0.0, 0.3333, 0.215], ["H", 0.1667, 0.6667, 0.2365], ["H", 0.3333, 0.0, 0.2365], ["H", 0.1667, 0.1667, 0.2365], ["H", 0.3333, 0.5, 0.2365], ["H", 0.5, 0.8333, 0.2365], ["H", 0.5, 0.3333, 0.2365], ["H", 0.6667, 0.6667, 0.2365], ["H", 0.8333, 0.0, 0.2365], ["H", 0.6667, 0.1667, 0.2365], ["H", 0.8333, 0.5, 0.2365], ["H", 0.0, 0.8333, 0.2365], ["H", 0.0, 0.3333, 0.2365], ["O", 0.6908, 0.0582, 0.7279], ["O", 0.582, 0.8834, 0.9127], ["O", 0.0066, 0.5012, 0.5854], ["La", 0.596, 0.446, 0.6829], ["O", 0.2867, 0.5024, 0.6379], ["O", 0.184, 0.8408, 0.8666], ["O", 0.7454, 0.3561, 0.6968], ["Ba", 0.4709, 0.5079, 0.6031], ["O", 0.3607, 0.1803, 0.5855], ["La", 0.3147, 0.2185, 0.7341], ["O", 0.7102, 0.5154, 0.7884], ["O", 0.2608, 0.5648, 0.9139], ["La", 0.8488, 0.4228, 0.8096], ["Ba", 0.4346, 0.3531, 0.8015], ["O", 0.3628, 0.2502, 0.8535], ["O", 0.6683, 0.2585, 0.838], ["O", 0.4776, 0.9926, 0.9674], ["O", 0.1977, 0.3281, 0.5834], ["O", 0.6121, 0.4116, 0.6379], ["La", 0.2364, 0.7641, 0.9304], ["O", 0.1724, 0.8507, 0.9665], ["O", 0.4139, 0.1399, 0.7722], ["O", 0.8387, 0.1769, 0.5859], ["La", 0.154, 0.0364, 0.6141], ["Ba", 0.084, 0.1708, 0.8662], ["La", 0.8212, 0.735, 0.8164], ["O", 0.8387, 0.693, 0.9673], ["O", 0.1094, 0.8532, 0.6453], ["O", 0.1868, 0.326, 0.9666], ["O", 0.006, 0.1827, 0.7086], ["O", 0.1798, 0.2703, 0.7636], ["La", 0.4139, 0.0701, 0.8684], ["Ba", 0.7695, 0.9651, 0.6168], ["O", 0.8732, 0.2751, 0.7756], ["O", 0.9691, 0.5824, 0.9089], ["O", 0.5009, 0.9964, 0.5855], ["La", 0.4908, 0.6507, 0.935], ["La", 0.8612, 0.3775, 0.8765], ["La", 0.7647, 0.6489, 0.7441], ["La", 0.1382, 0.8548, 0.7659], ["O", 0.8296, 0.5794, 0.8524], ["La", 0.5761, 0.1984, 0.6155], ["O", 0.6385, 0.0735, 0.6478], ["O", 0.6482, 0.8225, 0.9673], ["Ba", 0.3201, 0.7861, 0.6185], ["O", 0.0409, 0.7095, 0.807], ["O", 0.9113, 0.224, 0.9018], ["O", 0.6491, 0.3086, 0.9661], ["Ba", 0.0389, 0.9674, 0.6844], ["O", 0.0828, 0.016, 0.9039], ["O", 0.8908, 0.9053, 0.8517], ["O", 0.382, 0.0035, 0.913], ["O", 0.8358, 0.1677, 0.9645], ["La", 0.2015, 0.399, 0.6793], ["O", 0.441, 0.8997, 0.8387], ["La", 0.5875, 0.4638, 0.8683], ["O", 0.5151, 0.4925, 0.9659], ["La", 0.8011, 0.1841, 0.6825], ["Ba", 0.8967, 0.6021, 0.6188], ["O", 0.0339, 0.1299, 0.6412], ["O", 0.3262, 0.6411, 0.583], ["O", 0.2356, 0.5883, 0.7088], ["O", 0.0298, 0.0183, 0.9685], ["O", 0.6366, 0.3033, 0.8994], ["Ba", 0.5359, 0.0141, 0.7942], ["Ba", 0.4114, 0.8665, 0.7186], ["La", 0.7627, 0.5125, 0.9386], ["O", 0.3187, 0.794, 0.7679], ["Ba", 0.8533, 0.9586, 0.9336], ["La", 0.9203, 0.1095, 0.752], ["La", 0.057, 0.3524, 0.6151], ["Ba", 0.1541, 0.5097, 0.7565], ["O", 0.6818, 0.355, 0.5832], ["O", 0.9737, 0.6291, 0.7446], ["O", 0.1626, 0.8411, 0.5855], ["La", 0.0598, 0.3844, 0.9373], ["O", 0.9893, 0.5094, 0.9656], ["O", 0.3214, 0.6651, 0.9662], ["O", 0.8008, 0.6816, 0.6978], ["O", 0.8057, 0.6656, 0.5826], ["O", 0.985, 0.3914, 0.6603], ["Ba", 0.0043, 0.607, 0.6919], ["La", 0.9645, 0.7841, 0.8845], ["O", 0.5487, 0.4304, 0.7329], ["O", 0.2153, 0.9599, 0.7229], ["La", 0.1997, 0.6999, 0.8363], ["O", 0.6809, 0.637, 0.9043], ["O", 0.0325, 0.4506, 0.8406], ["La", 0.6217, 0.1031, 0.9323], ["O", 0.5829, 0.6172, 0.8362], ["O", 0.9853, 0.9932, 0.5839], ["Ba", 0.6259, 0.8468, 0.8647], ["O", 0.8946, 0.8731, 0.7693], ["Ba", 0.6827, 0.2859, 0.7452], ["O", 0.3412, 0.2891, 0.6888], ["O", 0.6305, 0.7897, 0.583], ["Ba", 0.2679, 0.1263, 0.9437]]}, "structure_after_r2scan": {"lattice_angstrom": [[9.228, 5.328, 0.0], [-9.228, 5.328, 0.0], [0.0, 0.0, 49.768]], "sites_fractional": [["Si", 0.0029, 0.5018, 0.5521], ["Si", 0.1642, 0.834, 0.5523], ["Si", 0.9925, 0.9954, 0.5508], ["Si", 0.1705, 0.3287, 0.5508], ["Si", 0.3317, 0.6663, 0.5508], ["Si", 0.335, 0.1651, 0.5522], ["Si", 0.5016, 0.4999, 0.5403], ["Si", 0.6576, 0.8262, 0.5513], ["Si", 0.5001, 0.9989, 0.5525], ["Si", 0.6742, 0.3381, 0.5509], ["Si", 0.8305, 0.6663, 0.5508], ["Si", 0.8341, 0.1682, 0.5525], ["C", 0.1663, 0.668, 0.5387], ["C", 0.3338, 0.9998, 0.5392], ["C", 0.1664, 0.1618, 0.5387], ["C", 0.3328, 0.4987, 0.5372], ["C", 0.4971, 0.8329, 0.5381], ["C", 0.5014, 0.3316, 0.5383], ["C", 0.6668, 0.6673, 0.5363], ["C", 0.8274, 0.9976, 0.5389], ["C", 0.6672, 0.1673, 0.5391], ["C", 0.8369, 0.5022, 0.5381], ["C", 0.998, 0.8323, 0.5383], ["C", 0.0033, 0.3335, 0.5393], ["Si", 0.1664, 0.6677, 0.5007], ["Si", 0.3328, 0.9993, 0.5009], ["Si", 0.166, 0.1646, 0.5005], ["Si", 0.3321, 0.5001, 0.499], ["Si", 0.4994, 0.8343, 0.5005], ["Si", 0.5, 0.3315, 0.4992], ["Si", 0.6679, 0.6682, 0.4987], ["Si", 0.8316, 0.9999, 0.5008], ["Si", 0.6673, 0.1664, 0.5009], ["Si", 0.8351, 0.5005, 0.5004], ["Si", 0.0002, 0.8329, 0.5005], ["Si", 0.0001, 0.3329, 0.5009], ["C", 0.1667, 0.5, 0.4875], ["C", 0.3333, 0.8333, 0.4875], ["C", 0.1667, 1.0, 0.4875], ["C", 0.3333, 0.3333, 0.4875], ["C", 0.5, 0.6667, 0.4875], ["C", 0.5, 0.1667, 0.4875], ["C", 0.6667, 0.5, 0.4875], ["C", 0.8333, 0.8333, 0.4875], ["C", 0.6667, 1.0, 0.4875], ["C", 0.8333, 0.3333, 0.4875], ["C", 0.0, 0.6667, 0.4875], ["C", 0.0, 0.1667, 0.4875], ["Si", 0.1667, 0.5, 0.4495], ["Si", 0.3333, 0.8333, 0.4495], ["Si", 0.1667, 1.0, 0.4495], ["Si", 0.3333, 0.3333, 0.4495], ["Si", 0.5, 0.6667, 0.4495], ["Si", 0.5, 0.1667, 0.4495], ["Si", 0.6667, 0.5, 0.4495], ["Si", 0.8333, 0.8333, 0.4495], ["Si", 0.6667, 1.0, 0.4495], ["Si", 0.8333, 0.3333, 0.4495], ["Si", 0.0, 0.6667, 0.4495], ["Si", 0.0, 0.1667, 0.4495], ["C", 0.1667, 0.6667, 0.4368], ["C", 0.3333, 0.0, 0.4368], ["C", 0.1667, 0.1667, 0.4368], ["C", 0.3333, 0.5, 0.4368], ["C", 0.5, 0.8333, 0.4368], ["C", 0.5, 0.3333, 0.4368], ["C", 0.6667, 0.6667, 0.4368], ["C", 0.8333, 0.0, 0.4368], ["C", 0.6667, 0.1667, 0.4368], ["C", 0.8333, 0.5, 0.4368], ["C", 0.0, 0.8333, 0.4368], ["C", 0.0, 0.3333, 0.4368], ["Si", 0.1667, 0.6667, 0.3989], ["Si", 0.3333, 0.0, 0.3989], ["Si", 0.1667, 0.1667, 0.3989], ["Si", 0.3333, 0.5, 0.3989], ["Si", 0.5, 0.8333, 0.3989], ["Si", 0.5, 0.3333, 0.3989], ["Si", 0.6667, 0.6667, 0.3989], ["Si", 0.8333, 0.0, 0.3989], ["Si", 0.6667, 0.1667, 0.3989], ["Si", 0.8333, 0.5, 0.3989], ["Si", 0.0, 0.8333, 0.3989], ["Si", 0.0, 0.3333, 0.3989], ["C", 1.0, 0.5, 0.3863], ["C", 0.1667, 0.8333, 0.3863], ["C", 0.0, 0.0, 0.3863], ["C", 0.1667, 0.3333, 0.3863], ["C", 0.3333, 0.6667, 0.3863], ["C", 0.3333, 0.1667, 0.3863], ["C", 0.5, 0.5, 0.3863], ["C", 0.6667, 0.8333, 0.3863], ["C", 0.5, 1.0, 0.3863], ["C", 0.6667, 0.3333, 0.3863], ["C", 0.8333, 0.6667, 0.3863], ["C", 0.8333, 0.1667, 0.3863], ["Si", 1.0, 0.5, 0.3483], ["Si", 0.1667, 0.8333, 0.3483], ["Si", 0.0, 0.0, 0.3483], ["Si", 0.1667, 0.3333, 0.3483], ["Si", 0.3333, 0.6667, 0.3483], ["Si", 0.3333, 0.1667, 0.3483], ["Si", 0.5, 0.5, 0.3483], ["Si", 0.6667, 0.8333, 0.3483], ["Si", 0.5, 1.0, 0.3483], ["Si", 0.6667, 0.3333, 0.3483], ["Si", 0.8333, 0.6667, 0.3483], ["Si", 0.8333, 0.1667, 0.3483], ["C", 0.1667, 0.6667, 0.3356], ["C", 0.3333, 0.0, 0.3356], ["C", 0.1667, 0.1667, 0.3356], ["C", 0.3333, 0.5, 0.3356], ["C", 0.5, 0.8333, 0.3356], ["C", 0.5, 0.3333, 0.3356], ["C", 0.6667, 0.6667, 0.3356], ["C", 0.8333, 0.0, 0.3356], ["C", 0.6667, 0.1667, 0.3356], ["C", 0.8333, 0.5, 0.3356], ["C", 0.0, 0.8333, 0.3356], ["C", 0.0, 0.3333, 0.3356], ["H", 0.1667, 0.6667, 0.3141], ["H", 0.3333, 0.0, 0.3141], ["H", 0.1667, 0.1667, 0.3141], ["H", 0.3333, 0.5, 0.3141], ["H", 0.5, 0.8333, 0.3141], ["H", 0.5, 0.3333, 0.3141], ["H", 0.6667, 0.6667, 0.3141], ["H", 0.8333, 0.0, 0.3141], ["H", 0.6667, 0.1667, 0.3141], ["H", 0.8333, 0.5, 0.3141], ["H", 0.0, 0.8333, 0.3141], ["H", 0.0, 0.3333, 0.3141], ["Si", 0.9981, 0.5027, 0.999], ["Si", 0.1642, 0.8336, 0.9984], ["Si", 0.0029, 0.9992, 0.0001], ["Si", 0.1699, 0.3345, 0.9995], ["Si", 0.3328, 0.6669, 0.999], ["Si", 0.3345, 0.1675, 0.0096], ["Si", 0.5006, 0.5011, 0.9989], ["Si", 0.6662, 0.8349, 0.9998], ["Si", 0.4997, 0.0, 0.999], ["Si", 0.6667, 0.331, 0.9988], ["Si", 0.8323, 0.674, 0.0003], ["Si", 0.835, 0.1682, 0.9981], ["C", 0.1663, 0.6681, 0.0117], ["C", 0.3327, 0.9989, 0.0127], ["C", 0.1674, 0.1684, 0.0137], ["C", 0.3346, 0.5011, 0.0121], ["C", 0.4984, 0.8343, 0.0122], ["C", 0.5025, 0.3351, 0.0125], ["C", 0.6641, 0.6673, 0.0129], ["C", 0.8356, 0.002, 0.0119], ["C", 0.6671, 0.1661, 0.0118], ["C", 0.8308, 0.5014, 0.0117], ["C", 0.0018, 0.8342, 0.0131], ["C", 0.0015, 0.3353, 0.0114], ["Si", 0.166, 0.6665, 0.0499], ["Si", 0.3329, 0.9983, 0.0513], ["Si", 0.1657, 0.1669, 0.0517], ["Si", 0.3337, 0.501, 0.0501], ["Si", 0.4999, 0.8334, 0.0501], ["Si", 0.5017, 0.3349, 0.0514], ["Si", 0.6657, 0.667, 0.0504], ["Si", 0.8333, 1.0, 0.0499], ["Si", 0.6674, 0.1662, 0.0499], ["Si", 0.833, 0.5, 0.0499], ["Si", 0.9999, 0.8327, 0.0505], ["Si", 0.0002, 0.334, 0.0498], ["C", 0.1667, 0.5, 0.0631], ["C", 0.3333, 0.8333, 0.0631], ["C", 0.1667, 1.0, 0.0631], ["C", 0.3333, 0.3333, 0.0631], ["C", 0.5, 0.6667, 0.0631], ["C", 0.5, 0.1667, 0.0631], ["C", 0.6667, 0.5, 0.0631], ["C", 0.8333, 0.8333, 0.0631], ["C", 0.6667, 1.0, 0.0631], ["C", 0.8333, 0.3333, 0.0631], ["C", 0.0, 0.6667, 0.0631], ["C", 0.0, 0.1667, 0.0631], ["Si", 0.1667, 0.5, 0.1012], ["Si", 0.3333, 0.8333, 0.1012], ["Si", 0.1667, 1.0, 0.1012], ["Si", 0.3333, 0.3333, 0.1012], ["Si", 0.5, 0.6667, 0.1012], ["Si", 0.5, 0.1667, 0.1012], ["Si", 0.6667, 0.5, 0.1012], ["Si", 0.8333, 0.8333, 0.1012], ["Si", 0.6667, 1.0, 0.1012], ["Si", 0.8333, 0.3333, 0.1012], ["Si", 0.0, 0.6667, 0.1012], ["Si", 0.0, 0.1667, 0.1012], ["C", 0.1667, 0.6667, 0.1139], ["C", 0.3333, 0.0, 0.1139], ["C", 0.1667, 0.1667, 0.1139], ["C", 0.3333, 0.5, 0.1139], ["C", 0.5, 0.8333, 0.1139], ["C", 0.5, 0.3333, 0.1139], ["C", 0.6667, 0.6667, 0.1139], ["C", 0.8333, 0.0, 0.1139], ["C", 0.6667, 0.1667, 0.1139], ["C", 0.8333, 0.5, 0.1139], ["C", 0.0, 0.8333, 0.1139], ["C", 0.0, 0.3333, 0.1139], ["Si", 0.1667, 0.6667, 0.1518], ["Si", 0.3333, 0.0, 0.1518], ["Si", 0.1667, 0.1667, 0.1518], ["Si", 0.3333, 0.5, 0.1518], ["Si", 0.5, 0.8333, 0.1518], ["Si", 0.5, 0.3333, 0.1518], ["Si", 0.6667, 0.6667, 0.1518], ["Si", 0.8333, 0.0, 0.1518], ["Si", 0.6667, 0.1667, 0.1518], ["Si", 0.8333, 0.5, 0.1518], ["Si", 0.0, 0.8333, 0.1518], ["Si", 0.0, 0.3333, 0.1518], ["C", 1.0, 0.5, 0.1643], ["C", 0.1667, 0.8333, 0.1643], ["C", 0.0, 0.0, 0.1643], ["C", 0.1667, 0.3333, 0.1643], ["C", 0.3333, 0.6667, 0.1643], ["C", 0.3333, 0.1667, 0.1643], ["C", 0.5, 0.5, 0.1643], ["C", 0.6667, 0.8333, 0.1643], ["C", 0.5, 1.0, 0.1643], ["C", 0.6667, 0.3333, 0.1643], ["C", 0.8333, 0.6667, 0.1643], ["C", 0.8333, 0.1667, 0.1643], ["Si", 1.0, 0.5, 0.2024], ["Si", 0.1667, 0.8333, 0.2024], ["Si", 0.0, 0.0, 0.2024], ["Si", 0.1667, 0.3333, 0.2024], ["Si", 0.3333, 0.6667, 0.2024], ["Si", 0.3333, 0.1667, 0.2024], ["Si", 0.5, 0.5, 0.2024], ["Si", 0.6667, 0.8333, 0.2024], ["Si", 0.5, 1.0, 0.2024], ["Si", 0.6667, 0.3333, 0.2024], ["Si", 0.8333, 0.6667, 0.2024], ["Si", 0.8333, 0.1667, 0.2024], ["C", 0.1667, 0.6667, 0.215], ["C", 0.3333, 0.0, 0.215], ["C", 0.1667, 0.1667, 0.215], ["C", 0.3333, 0.5, 0.215], ["C", 0.5, 0.8333, 0.215], ["C", 0.5, 0.3333, 0.215], ["C", 0.6667, 0.6667, 0.215], ["C", 0.8333, 0.0, 0.215], ["C", 0.6667, 0.1667, 0.215], ["C", 0.8333, 0.5, 0.215], ["C", 0.0, 0.8333, 0.215], ["C", 0.0, 0.3333, 0.215], ["H", 0.1667, 0.6667, 0.2365], ["H", 0.3333, 0.0, 0.2365], ["H", 0.1667, 0.1667, 0.2365], ["H", 0.3333, 0.5, 0.2365], ["H", 0.5, 0.8333, 0.2365], ["H", 0.5, 0.3333, 0.2365], ["H", 0.6667, 0.6667, 0.2365], ["H", 0.8333, 0.0, 0.2365], ["H", 0.6667, 0.1667, 0.2365], ["H", 0.8333, 0.5, 0.2365], ["H", 0.0, 0.8333, 0.2365], ["H", 0.0, 0.3333, 0.2365], ["O", 0.681, 0.0898, 0.7266], ["O", 0.5847, 0.9074, 0.9147], ["O", 0.0059, 0.5029, 0.585], ["La", 0.5914, 0.4782, 0.6821], ["O", 0.2846, 0.5194, 0.638], ["O", 0.1968, 0.9122, 0.8603], ["O", 0.7367, 0.3861, 0.6963], ["Ba", 0.4653, 0.5153, 0.603], ["O", 0.3545, 0.1775, 0.5854], ["La", 0.3179, 0.2616, 0.7346], ["O", 0.7283, 0.5491, 0.7876], ["O", 0.3128, 0.5975, 0.9122], ["La", 0.8618, 0.4526, 0.8092], ["Ba", 0.4619, 0.3948, 0.804], ["O", 0.3876, 0.2913, 0.8554], ["O", 0.6781, 0.3183, 0.8395], ["O", 0.484, 1.0, 0.9663], ["O", 0.1983, 0.3308, 0.5831], ["O", 0.6036, 0.4203, 0.638], ["La", 0.3086, 0.8161, 0.9321], ["O", 0.179, 0.8486, 0.9658], ["O", 0.4086, 0.1672, 0.773], ["O", 0.8408, 0.1778, 0.5855], ["La", 0.1431, 0.0285, 0.6131], ["Ba", 0.1074, 0.1992, 0.8664], ["La", 0.8467, 0.7731, 0.8171], ["O", 0.8325, 0.695, 0.9681], ["O", 0.0969, 0.8526, 0.647], ["O", 0.1788, 0.3225, 0.9669], ["O", 0.9877, 0.2071, 0.7053], ["O", 0.1635, 0.3089, 0.7582], ["La", 0.4339, 0.1055, 0.8665], ["Ba", 0.7591, 0.9702, 0.6166], ["O", 0.8513, 0.2861, 0.7763], ["O", 0.0146, 0.6187, 0.9073], ["O", 0.5022, 0.9993, 0.5856], ["La", 0.5308, 0.6666, 0.9358], ["La", 0.9073, 0.4217, 0.8769], ["La", 0.7739, 0.6852, 0.7433], ["La", 0.1516, 0.9011, 0.7637], ["O", 0.8766, 0.629, 0.8517], ["La", 0.5578, 0.1988, 0.6151], ["O", 0.617, 0.0735, 0.6485], ["O", 0.6623, 0.8364, 0.9674], ["Ba", 0.3124, 0.7834, 0.6184], ["O", 0.0566, 0.7389, 0.8028], ["O", 0.95, 0.269, 0.903], ["O", 0.6574, 0.3241, 0.9658], ["Ba", 0.0339, 0.9952, 0.6836], ["O", 0.1017, 0.0545, 0.9053], ["O", 0.8932, 0.9322, 0.8537], ["O", 0.4088, 0.048, 0.9118], ["O", 0.834, 0.1733, 0.9653], ["La", 0.1891, 0.4232, 0.679], ["O", 0.4544, 0.927, 0.8374], ["La", 0.625, 0.4905, 0.8681], ["O", 0.5027, 0.4896, 0.9663], ["La", 0.7855, 0.2077, 0.6817], ["Ba", 0.8849, 0.5903, 0.6182], ["O", 0.0295, 0.1343, 0.6392], ["O", 0.3264, 0.6444, 0.5828], ["O", 0.2272, 0.6214, 0.7059], ["O", 0.0316, 0.0137, 0.9685], ["O", 0.6878, 0.3491, 0.9013], ["Ba", 0.537, 0.0315, 0.7902], ["Ba", 0.4055, 0.904, 0.7126], ["La", 0.8079, 0.5356, 0.9387], ["O", 0.33, 0.8332, 0.7626], ["Ba", 0.8715, 0.0017, 0.9338], ["La", 0.9159, 0.1415, 0.7502], ["La", 0.0524, 0.3513, 0.6138], ["Ba", 0.1527, 0.5566, 0.7543], ["O", 0.6798, 0.3525, 0.5834], ["O", 0.9851, 0.6745, 0.7412], ["O", 0.16, 0.8411, 0.5852], ["La", 0.1118, 0.4353, 0.9366], ["O", 0.9906, 0.5073, 0.966], ["O", 0.33, 0.6617, 0.966], ["O", 0.7925, 0.7146, 0.6964], ["O", 0.8047, 0.6655, 0.5825], ["O", 0.9729, 0.4058, 0.6573], ["Ba", 0.9977, 0.6372, 0.6883], ["La", 0.9865, 0.8227, 0.8861], ["O", 0.5506, 0.4692, 0.7332], ["O", 0.2217, 0.0078, 0.7213], ["La", 0.2031, 0.7409, 0.8357], ["O", 0.719, 0.6664, 0.9045], ["O", 0.0558, 0.4845, 0.838], ["La", 0.6465, 0.1439, 0.9329], ["O", 0.6106, 0.6414, 0.8354], ["O", 0.9781, 0.9925, 0.5835], ["Ba", 0.6194, 0.8496, 0.8659], ["O", 0.9058, 0.911, 0.7677], ["Ba", 0.6761, 0.317, 0.7449], ["O", 0.3395, 0.3276, 0.6897], ["O", 0.6321, 0.7927, 0.583], ["Ba", 0.2757, 0.1447, 0.9455]]}, "definitions": "The barrier for holes is the channel's valence edge less the insulator's, and that for electrons is the insulator's conduction edge less the channel's. By our own rule, the glass's valence edge passes over one filled level for every 20 anions, which in oxides usually puts it 0.2 to 0.7 eV under the highest, and with nitrogen can put it further. Its conduction edge passes over up to as many empty levels that are spread over fewer than ten atoms.", "notes_on_the_results": {"known_limit": "Against 12 measured cases on GaN and SiC, ten of this method's conduction edges were within about 0.8 eV, as often high as low. MgO's was about 3 eV too low, and that of an oxide of Al and Ti 1.5 eV too high. So a change in the barrier for electrons between insulators was no better than predicting none. "}, "run_times": ["r²SCAN and HSE06 on the channel's crystal (8 atoms): 8 s on 16 vCPUs (Intel Xeon).", "melt, quench and vibrations of the glass with PET-MAD, 6 runs (92 atoms): 1,150 to 1,596 s each on 4 vCPUs (AMD EPYC).", "r²SCAN relaxation of the glass in the DFT code, 6 runs (92 atoms): 134 to 683 s each on 16 vCPUs (AMD EPYC, Intel Xeon).", "levels of the glass in the DFT code, once with HSE06 and twice with dielectric-dependent PBE0, 6 runs (92 atoms): 277 to 799 s each on 16 vCPUs (AMD EPYC, Intel Xeon).", "melt and quench of the insulator on the channel with PET-MAD, 10 runs (265 atoms): 785 to 1,496 s each on 16 vCPUs (AMD EPYC, Intel Xeon).", "r²SCAN relaxation of the stack in the DFT code, 10 runs (361 atoms): 229 to 478 s each on 16 vCPUs (AMD EPYC, Intel Xeon)."]}